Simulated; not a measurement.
{"material": "amorphous SiO₂/largely crystalline HfO₂ with an oxide layer of 50% B and 50% Ba, at 10.9×10¹⁴ cations/cm²", "family": "thinner and thicker dipole layers between amorphous silica and largely crystalline hafnia", "design": {"dopant": "B", "codopant": "Ba", "share": 50, "cations": 12}, "added_cations_1e14_per_cm2": {"B": 5.44, "Ba": 5.44}, "method": "Learned potentials made this structure. NEP89 quenched the two films, and PET-MAD relaxed them, and then, with every mass set to 25 u, melted the middle of the stack at 5000 K, held it at 3200 K for 4.5 ps, cooled it to 1400 K in 9 ps and then to 100 K, and relaxed it. r²SCAN at 500 eV (PAW, Γ point, dipole correction) then relaxed it for up to 12 steps, towards 0.12 eV/Å. Atoms tagged 0 stayed where the potentials put them, and those tagged 2 moved as one body. The undoped stacks' and crystalline oxides' values were calculated beforehand in the DFT code, with the same PAW files. A threshold shift is the vacuum step of a blank, which is the same stack with a layer of HfO₂, less this stack's. The blank's layer has as many cations as this one. What HSE06 adds to the blank is taken from a blank with eight. No cell was tested for whether bonds still join the silica to the hafnia.", "check_against_measurements": "At this dose the method failed its check. With La, Al and Y, mean shifts from the blank were 0.37 V off, where predicting no shift gives 0.29, though the three came out in the measured order. From the stack with no layer, which wasn't the check's zero, they were 0.20 V off. The measured values were interpolated or scaled from other doses, and the other elements and quantities are unchecked at this one. No measured shift was compared for B. No measured shift was compared for Ba.", "limits": "There is no silicon channel, gate metal or fixed charge, and the layer was put at the interface by hand. The potentials have no explicit long-range electrostatics. PET-MAD's energies favour large dipoles more than r²SCAN's do, so it probably exaggerates differences between layers. The slab's free faces can set its gap. The melt's height is fixed by an assumed volume for each oxide, which the added thickness mostly repeats.", "note": "This is one small glass. Its step scatters from glass to glass by 0.6 to 1.2 V, depending on the layer, so only the mean of many is a prediction. A state's shares are as the DFT code divides it among the atoms, and another division would give other shares.", "zero_of_the_shifts": "The blank only adds HfO₂ to HfO₂, which should shift nothing, yet its vacuum step lies 0.41 ± 0.05 V from that of the stack with no layer, for an unknown cause. So the zero of these shifts is unsure by about that much, and those from the blank were mostly more negative than the measured ones.", "threshold_shift_of_all_cells_V": {"mean": -1.171, "standard_error": 0.091, "cells": 126, "mean_from_the_stack_with_no_layer": -0.758}, "r2SCAN": {"vacuum_step_hafnia_less_silica_eV": 0.364, "slab_gap_eV": 3.696, "highest_filled_state_shares": {"O": 0.92, "Si": 0.0, "Hf": 0.04, "Ba": 0.04, "B": 0.01}, "lowest_empty_state_shares": {"O": 0.7, "Si": 0.25, "Hf": 0.0, "Ba": 0.05, "B": 0.01}, "threshold_shift_V": -1.421, "largest_force_left_eV_per_angstrom": 0.066, "dopants": {"B": {"effective_coordination_number": 2.93, "oxygen_bond_angstrom": 1.371, "share_of_its_oxygens_on_Si": 0.29, "share_of_its_oxygens_on_Hf": 0.47}, "Ba": {"effective_coordination_number": 5.72, "oxygen_bond_angstrom": 2.691, "share_of_its_oxygens_on_Si": 0.33, "share_of_its_oxygens_on_Hf": 0.5}}, "Si_O_Si_bridges": 44, "oxygens_on_one_Si": 8, "O_O_bonds": 0}, "structure_from_the_learned_potentials": {"cell_angstrom": [10.5, 10.5, 30.0], "elements": "O Si O O Si O O O Si O O O Si Si O O Si O O Si Si Si O O O O O O O Si Si O O Si O Si Si O Si O O O O O O O Si O O Si O Si O Si O Si O O O Si O O O Si O O Si Si O O O O O O Hf O O Hf O Hf O Hf O O Hf O O O O O O Hf O O Hf Hf O O Hf O Hf O O O O O O Hf Hf Hf O Hf O Hf Hf O Hf O O O O Hf O O O Hf Hf O O Hf O O O Hf O O Hf O O O Hf O O O Ba O Ba B B O O O O O Ba O B O B B O O Ba B O Ba O Ba O O O", "tags": "111010011110011110000000011011011100110100001000111110100110100100001011222122221211212122112121111122112111112221121122112212211222121112221221111111111111111111111111111", "positions_angstrom": [[0.966, 9.723, 11.76], [10.243, 0.13, 11.199], [5.941, 6.133, 8.988], [5.727, 4.44, 7.19], [4.131, 8.418, 11.506], [9.86, 3.636, 5.791], [4.069, 10.345, 7.529], [7.808, 7.849, 12.602], [9.102, 2.421, 12.858], [7.014, 3.982, 9.678], [5.217, 8.137, 12.661], [3.89, 1.062, 5.187], [5.192, 7.603, 5.975], [6.153, 0.831, 10.759], [0.659, 5.452, 10.229], [3.132, 5.878, 9.103], [1.57, 6.351, 9.191], [2.062, 2.992, 5.539], [9.553, 6.292, 5.949], [6.739, 4.906, 8.348], [4.602, 10.347, 5.984], [10.162, 10.208, 6.417], [0.714, 2.523, 7.727], [4.682, 3.587, 5.103], [3.867, 2.398, 7.445], [6.763, 9.606, 14.308], [2.592, 1.674, 12.534], [0.279, 1.008, 5.619], [8.975, 2.449, 8.912], [8.513, 8.675, 9.254], [3.622, 2.554, 5.826], [1.469, 7.869, 9.828], [4.987, 1.623, 11.585], [6.628, 8.976, 12.864], [6.201, 0.14, 6.152], [4.479, 6.776, 8.818], [1.371, 8.203, 11.422], [0.381, 1.257, 10.213], [4.22, 1.172, 8.471], [3.182, 1.36, 9.729], [7.399, 4.626, 5.215], [4.439, 8.884, 5.277], [8.222, 4.952, 7.662], [5.248, 6.187, 5.18], [5.674, 0.936, 9.201], [1.017, 6.368, 7.656], [5.783, 4.693, 5.598], [9.318, 7.638, 8.284], [7.7, 7.693, 10.242], [10.357, 5.773, 11.63], [3.716, 9.957, 11.356], [3.409, 1.062, 11.349], [9.504, 0.86, 12.442], [8.778, 4.847, 6.115], [6.546, 9.964, 11.517], [7.301, 9.563, 6.654], [8.658, 9.953, 5.876], [0.448, 4.931, 12.866], [2.143, 8.291, 18.829], [10.303, 7.266, 7.04], [7.455, 1.728, 10.901], [10.142, 0.188, 7.971], [4.367, 7.405, 7.345], [8.172, 2.977, 10.198], [7.586, 9.566, 8.257], [0.325, 8.695, 6.386], [10.347, 1.604, 8.738], [0.586, 2.57, 6.111], [9.14, 3.368, 11.463], [6.732, 8.081, 6.252], [9.321, 9.637, 10.296], [4.48, 7.874, 10.028], [8.771, 9.42, 22.883], [5.272, 6.697, 23.082], [1.772, 8.171, 24.468], [5.081, 3.793, 16.831], [3.514, 1.775, 24.892], [0.018, 0.335, 23.362], [5.265, 4.168, 22.885], [0.018, 5.584, 23.369], [7.116, 8.039, 20.991], [5.274, 8.17, 24.472], [0.033, 5.26, 21.325], [0.052, 2.755, 20.884], [7.02, 0.333, 23.369], [3.575, 1.935, 17.544], [7.018, 1.773, 24.897], [10.354, 1.322, 17.183], [0.022, 9.466, 24.835], [1.77, 6.696, 23.08], [7.1, 2.862, 21.039], [8.848, 3.971, 20.754], [1.768, 1.447, 23.076], [7.024, 0.055, 21.152], [8.766, 2.92, 24.473], [1.768, 9.379, 20.702], [1.8, 0.464, 19.352], [1.327, 3.259, 18.768], [7.103, 1.337, 19.45], [3.488, 5.361, 21.18], [1.766, 2.919, 24.469], [7.025, 9.466, 24.845], [2.688, 9.222, 16.575], [7.102, 1.082, 17.443], [3.521, 7.027, 24.892], [10.467, 7.679, 16.959], [5.319, 7.572, 19.247], [5.258, 3.868, 20.791], [10.483, 1.455, 19.18], [5.317, 9.1, 20.779], [0.018, 1.772, 24.893], [3.52, 5.584, 23.367], [8.771, 6.697, 23.081], [3.693, 1.309, 19.515], [1.651, 4.068, 20.826], [8.768, 1.45, 23.08], [10.329, 6.881, 18.699], [8.51, 7.965, 18.854], [3.524, 9.469, 24.843], [0.023, 7.024, 24.896], [6.866, 5.351, 21.068], [8.842, 9.197, 20.728], [5.277, 9.418, 22.887], [5.27, 1.446, 23.083], [8.914, 5.46, 19.287], [8.773, 8.171, 24.47], [7.019, 5.582, 23.37], [0.038, 10.494, 21.251], [3.572, 0.07, 21.233], [3.519, 0.333, 23.366], [7.009, 4.215, 24.846], [1.776, 9.418, 22.882], [5.2, 10.388, 19.209], [5.266, 2.921, 24.471], [3.37, 2.823, 20.822], [3.465, 8.075, 20.955], [3.498, 6.679, 19.474], [8.76, 4.17, 22.888], [7.023, 7.023, 24.897], [1.766, 4.168, 22.886], [7.136, 6.594, 19.463], [0.011, 4.215, 24.843], [3.515, 4.218, 24.843], [1.857, 3.988, 14.525], [5.273, 3.233, 13.517], [5.401, 2.458, 19.35], [1.583, 6.528, 15.293], [0.814, 3.888, 13.711], [2.671, 8.257, 17.498], [2.765, 7.731, 12.109], [1.631, 5.518, 19.181], [0.257, 7.287, 12.13], [10.413, 2.824, 13.806], [0.37, 4.976, 17.275], [8.904, 9.743, 16.684], [3.254, 6.995, 17.325], [1.117, 4.501, 18.265], [8.72, 2.682, 19.106], [4.39, 2.574, 16.66], [5.457, 4.673, 17.849], [7.812, 2.666, 13.756], [4.671, 4.917, 18.98], [1.831, 1.375, 15.284], [8.086, 7.183, 11.45], [4.499, 1.981, 15.433], [5.222, 10.067, 16.398], [8.754, 5.965, 11.471], [8.482, 3.247, 16.597], [6.643, 5.312, 17.786], [8.911, 0.08, 19.268], [0.103, 8.085, 20.39]]}, "structure_after_r2SCAN": {"cell_angstrom": [10.5, 10.5, 30.0], "elements": "O Si O O Si O O O Si O O O Si Si O O Si O O Si Si Si O O O O O O O Si Si O O Si O Si Si O Si O O O O O O O Si O O Si O Si O Si O Si O O O Si O O O Si O O Si Si O O O O O O Hf O O Hf O Hf O Hf O O Hf O O O O O O Hf O O Hf Hf O O Hf O Hf O O O O O O Hf Hf Hf O Hf O Hf Hf O Hf O O O O Hf O O O Hf Hf O O Hf O O O Hf O O Hf O O O Hf O O O Ba O Ba B B O O O O O Ba O B O B B O O Ba B O Ba O Ba O O O", "tags": "111010011110011110000000011011011100110100001000111110100110100100001011222122221211212122112121111122112111112221121122112212211222121112221221111111111111111111111111111", "positions_angstrom": [[0.92, 9.684, 11.757], [10.224, 0.118, 11.187], [5.927, 6.114, 9.004], [5.727, 4.44, 7.19], [4.06, 8.414, 11.48], [9.86, 3.636, 5.791], [4.069, 10.345, 7.529], [7.688, 7.661, 12.486], [9.103, 2.449, 12.738], [6.985, 3.934, 9.637], [5.155, 8.121, 12.622], [3.89, 1.062, 5.187], [5.192, 7.603, 5.975], [6.124, 0.814, 10.738], [0.663, 5.411, 10.133], [3.147, 5.859, 9.091], [1.589, 6.34, 9.163], [2.062, 2.992, 5.539], [9.553, 6.292, 5.949], [6.739, 4.906, 8.348], [4.602, 10.347, 5.984], [10.162, 10.208, 6.417], [0.714, 2.523, 7.727], [4.682, 3.587, 5.103], [3.867, 2.398, 7.445], [6.902, 9.582, 14.088], [2.416, 1.689, 12.34], [0.279, 1.008, 5.619], [8.936, 2.394, 8.826], [8.505, 8.673, 9.24], [3.622, 2.554, 5.826], [1.475, 7.868, 9.766], [4.952, 1.573, 11.581], [6.617, 8.902, 12.709], [6.201, 0.14, 6.152], [4.479, 6.776, 8.818], [1.306, 8.179, 11.356], [0.364, 1.242, 10.204], [4.22, 1.172, 8.471], [3.16, 1.327, 9.682], [7.399, 4.626, 5.215], [4.439, 8.884, 5.277], [8.222, 4.952, 7.662], [5.248, 6.187, 5.18], [5.673, 0.969, 9.174], [1.017, 6.368, 7.656], [5.783, 4.693, 5.598], [9.318, 7.638, 8.284], [7.656, 7.661, 10.146], [10.299, 5.715, 11.491], [3.635, 9.94, 11.344], [3.369, 1.055, 11.302], [9.466, 0.852, 12.405], [8.778, 4.847, 6.115], [6.504, 9.881, 11.367], [7.301, 9.563, 6.654], [8.658, 9.953, 5.876], [0.395, 4.926, 12.732], [2.059, 8.342, 18.164], [10.303, 7.266, 7.04], [7.448, 1.683, 10.854], [10.142, 0.188, 7.971], [4.367, 7.405, 7.345], [8.149, 2.922, 10.121], [7.586, 9.566, 8.257], [0.325, 8.695, 6.386], [10.347, 1.604, 8.738], [0.586, 2.57, 6.111], [9.195, 3.326, 11.305], [6.732, 8.081, 6.252], [9.304, 9.61, 10.298], [4.455, 7.877, 10.011], [8.699, 9.492, 22.186], [5.2, 6.769, 22.385], [1.7, 8.243, 23.771], [4.979, 3.875, 16.124], [3.442, 1.848, 24.194], [-0.054, 0.407, 22.664], [5.193, 4.24, 22.188], [-0.054, 5.656, 22.672], [7.042, 8.086, 20.303], [5.202, 8.243, 23.775], [-0.036, 5.36, 20.594], [-0.004, 2.835, 20.259], [6.948, 0.405, 22.672], [3.506, 2.022, 16.918], [6.945, 1.845, 24.2], [10.271, 1.37, 16.618], [-0.05, 9.538, 24.138], [1.698, 6.769, 22.383], [7.016, 2.941, 20.38], [8.772, 4.038, 20.083], [1.696, 1.519, 22.379], [6.942, 0.104, 20.483], [8.694, 2.992, 23.776], [1.702, 9.439, 20.016], [1.752, 0.514, 18.663], [1.224, 3.314, 18.116], [7.03, 1.406, 18.806], [3.429, 5.44, 20.485], [1.694, 2.991, 23.772], [6.953, 9.539, 24.148], [2.55, 9.302, 15.927], [7.015, 1.174, 16.828], [3.449, 7.099, 24.194], [10.416, 7.724, 16.338], [5.252, 7.657, 18.548], [5.184, 3.946, 20.11], [10.402, 1.482, 18.606], [5.248, 9.156, 20.107], [-0.054, 1.844, 24.196], [3.447, 5.656, 22.67], [8.698, 6.77, 22.384], [3.621, 1.389, 18.885], [1.58, 4.147, 20.14], [8.696, 1.522, 22.382], [10.252, 6.92, 18.064], [8.442, 8.008, 18.185], [3.452, 9.541, 24.146], [-0.049, 7.097, 24.199], [6.787, 5.425, 20.36], [8.758, 9.241, 20.054], [5.205, 9.49, 22.19], [5.198, 1.518, 22.386], [8.805, 5.481, 18.559], [8.7, 8.243, 23.772], [6.947, 5.654, 22.673], [-0.028, 10.58, 20.535], [3.499, 0.133, 20.554], [3.447, 0.405, 22.669], [6.937, 4.287, 24.149], [1.704, 9.49, 22.185], [5.121, 10.458, 18.558], [5.194, 2.993, 23.774], [3.29, 2.904, 20.164], [3.397, 8.14, 20.274], [3.441, 6.748, 18.797], [8.688, 4.242, 22.191], [6.951, 7.095, 24.2], [1.694, 4.24, 22.189], [7.053, 6.659, 18.762], [-0.061, 4.287, 24.145], [3.442, 4.29, 24.146], [1.994, 3.962, 14.177], [5.228, 3.579, 13.284], [5.322, 2.53, 18.689], [1.534, 6.594, 14.754], [0.868, 3.857, 13.514], [2.591, 8.336, 16.849], [2.696, 7.686, 12.054], [1.597, 5.576, 18.464], [0.148, 7.256, 11.967], [10.414, 2.844, 13.662], [0.293, 5.011, 16.597], [8.84, 9.818, 16.069], [3.239, 7.112, 16.652], [1.054, 4.549, 17.585], [8.665, 2.713, 18.508], [4.353, 2.601, 16.032], [5.368, 4.776, 17.129], [7.776, 2.777, 13.527], [4.61, 4.991, 18.276], [1.792, 1.257, 14.978], [8.02, 7.071, 11.317], [4.534, 1.937, 14.86], [5.16, 10.075, 15.945], [8.698, 5.867, 11.288], [8.493, 3.417, 16.095], [6.528, 5.449, 17.011], [8.81, 0.124, 18.615], [0.029, 8.156, 19.725]]}, "run_times": ["melt and quench of 2 cells with the learned potential PET-MAD, 64 runs (171 atoms): 2,115 to 7,243 s each on 4 vCPUs (AMD EPYC, Intel Xeon).", "r²SCAN relaxation, 126 runs (171 atoms): 145 to 894 s each on 16 vCPUs (AMD EPYC, Intel Xeon).", "HSE06 single point, 4 runs (171 atoms): 556 to 896 s each on 16 vCPUs (AMD EPYC, Intel Xeon)."]}